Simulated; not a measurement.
{"formula": "CaCo2SiP", "space_group": "I4mm", "property": "optical response and colour of a metal", "method": {"name": "r²SCAN", "program": "dft", "known_error": "In our tests on 21 metals, its reflectance near 633 nm missed the measured one by 4 percentage points in the median, but by 19 to 28 in copper, TiN and AuAl₂, and in an earlier test by 38 in VN."}, "notes": ["The spectrum is that of independent particles, without local fields or spin–orbit coupling. The free electrons' damping isn't calculated, but taken as 0.1 eV. The transitions between bands are smeared by 0.1 eV, and their lifetimes, which would smooth peaks and dips, are left out.", "A reflectance is a flat surface's at normal incidence, and the colour is that of its mirror reflection in daylight. They and ε are means over polarisations. The film is free-standing and has that mean ε, and the sunlight is AM1.5G. The sphere is far smaller than the wavelength, and a value for a range is a mean over photon energy. The dip is the lowest clear local minimum from 390 to 750 nm, and its place is only rough.", "These are the figures of the magnetic order that is given, and can change much with that order. The plasma energy and colour can be far off if the moments are false. Its magnetic order, with its orbitals, has less symmetry than the structure, and so adds to any difference between polarisations. Domains, or warmth, would average that part out.", "The lowest plasmon is taken as the first energy at which ε₁ rises through zero with an ε₂ under 2, or under 5 if that zero is sharp. The strongest peak of energy loss can lie far higher. Over 8 eV ε₁ often grazes zero, so the plasmon can be many eV wide, and another zero could have counted. Its energy hasn't been tested against measurement.", "The remaining notes are on the crystal's structure and ground state.", "r²SCAN puts the magnetic metals Cr, Fe and Co too low in energy beside many of their compounds, so one that has been made can seem unstable, most of all where that element is among its competing phases.", "r²SCAN can give a metal moments that are too large, or that the real one lacks, and can choose the wrong order."], "caution": "The crystal's structure or ground state is in some doubt; see the notes after the results.", "structure": {"cell": {"a": 3.841, "c": 9.694}, "sites": [["Ca", "2a", 0, 0, 0], ["Co", "4b", 0, 0.5, 0.2443], ["Si", "2a", 0, 0, 0.3658], ["P", "2a", 0, 0, 0.6296]], "relaxed_in": "r²SCAN", "starting_structure": "a calculated one from the Open Quantum Materials Database"}, "values": {"unscreened_plasma_energy_of_free_electrons_eV": 3.52, "polarisation_of_plasmon_and_onset": "along c", "lowest_plasmon_eV": 16.78, "interband_onset_eV": null, "reflectance_percent": {"450 nm": 36, "550 nm": 39, "633 nm": 43, "650 nm": 44}, "permittivity_at_633_nm": {"ε1": 0.54, "ε2": 12}, "dip_in_reflectance": {"wavelength_nm": 460, "reflectance_percent": 36}, "interband_ε2": {"0.5 eV": 52, "0.75 eV": 25, "1 eV": 19, "1.25 eV": 17, "1.5 eV": 18, "2 eV": 12, "3 eV": 12, "5 eV": 7.1}, "colour_CIELAB": {"L*": 69, "a*": 2, "b*": 3, "C*": 4}, "sunlight_absorbed_by_an_opaque_piece_percent": 49, "daylight_through_a_10_nm_film_percent": 39, "width_of_hyperbolic_range_eV": null, "absorption_of_a_small_sphere_in_water_um2_per_um3": {"400 to 700 nm": 17, "700 to 1350 nm": 8.4}, "mean_interband_ε2_from_800_to_2500_nm": 23}, "ground_state": {"method": "r²SCAN", "program": "dft", "energy_above_hull_meV_per_atom": 21, "magnetic_order": "antiferromagnetic"}, "notes_on_the_results": {"notes": ["The DFT code found the electrons' ground state again for the spectrum, with its own PAW datasets, at the structure that an earlier build had relaxed. The spectrum's ε₁ includes, at each photon energy, the part from the empty bands above those that are summed, and from the atoms' cores where their datasets allow that.", "The free electrons' plasma energy is 3.52 eV (3.4 across c and 3.8 along c). The plasmon is given for light polarised along c, where the crystal conducts best. That polarisation's ε₁ first rises through zero at 1.84 eV, but with an ε₂ of 7.2 that is too damped to count as a plasmon. The lowest zero that is sharp, or has little loss, is the plasmon at 16.78 eV.", "Up to 8 eV, the mean ε₂ of the transitions between bands has a local peak of 12 at 3.0 eV. For light polarised along c, the ε₂ of the transitions between bands is already over 1 at 0.3 eV, the lowest energy that is looked at, so no onset is given. A clear window, in which it stays under 1 just above the plasmon, is looked for only where the plasmon lies under 5 eV.", "At 633 nm, by axis, ε is 0.29 + 14i across c and 1.0 + 6.8i along c. Depending on the polarisation, it reflects 48% across c and 33% along c, a contrast of 16 points by the unrounded values.", "Between 0.5 and 5 eV, a small sphere of it in water absorbs with its most prominent peak at 4.04 eV, where its cross-section for each volume is 50 μm² per μm³ and ε is −0.81 + 6.2i for the polarisation that absorbs most. The sphere's plasmon needs ε₁ near −3.5 and a small ε₂.", "From 6.88 eV to 8 eV, the highest that is looked at, ε₁ is negative for one polarisation and positive for another, and that is the widest of several such stretches. But to count as hyperbolic it has to be larger in size than ε₂ in both, and no such range is 0.05 eV wide. Within that stretch it comes nearest at 7.88 eV, where ε is 1.2 + 5.6i across c and −3.1 + 6.7i along c.", "The order of its spins splits polarisations that the structure makes alike, so its contrast between polarisations and any hyperbolic range may owe something to that order, and aren't given as values.", "ε₁ only grazes zero at the plasmon of 16.78 eV, so a small change in ε₁ would remove that crossing. At energies just above the plasmon it stays under 0.03, and it turns negative again at 17.20 eV. Its widest positive stretch after that is from 18.07 eV to the spectrum's end, at 24.00 eV.", "The remaining notes are on the crystal's structure and ground state.", "In its magnetic order, a distortion strains the crystal by up to 0.9%, which is averaged out in the structure that is given."]}, "run_times": {"this_property": ["r²SCAN single point with independent-particle optics (10 atoms, 600 k-points, 76 empty bands, k·p interpolation between 300 of the k-points, spin-polarised): 83 s on 16 vCPUs (Intel Xeon)."]}}